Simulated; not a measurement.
{"formula": "Fe5B2As", "space_group": "I4/mcm", "property": "plasma frequency and Fermi velocity", "method": {"name": "r²SCAN", "program": "The DFT code and BoltzTraP2 26.3.1", "known_error": "In our tests on 28 metals, its plasma frequencies missed the measured ones by 13% in the median and were mostly too high, most of all in the magnets Fe and FeSn, at 1.7 and 2.6 times the measured."}, "notes": ["BoltzTraP2 interpolated the bands from 429 irreducible k-points. The sums over the Fermi surface are at 300 K, without spin–orbit coupling. The plasma frequency is Drude's, unscreened. All electrons are taken to have one mean free path λ, which isn't calculated. Correlations that make electrons heavier are left out.", "These are the figures of the magnetic order that is given, and can change much with that order.", "The remaining notes are on the crystal's structure and ground state.", "r²SCAN puts the magnetic metals Cr, Fe and Co too low in energy beside many of their compounds, so one that has been made can seem unstable, most of all where that element is among its competing phases.", "r²SCAN can give a metal moments that are too large, or that the real one lacks, and can choose the wrong order."], "caution": "The crystal's structure or ground state is in some doubt; see the notes after the results.", "values": {"plasma_frequency_eV": 2.32, "rms_fermi_velocity_1e5_m_per_s": 2.21, "resistivity_times_mean_free_path_1e-16_ohm_m2": 22.2, "lowest_plasma_frequency_eV": 1.71, "highest_plasma_frequency_eV": 2.58, "resistivity_times_mean_free_path_along_best_axis_1e-16_ohm_m2": 18.7, "resistivity_times_mean_free_path_along_worst_axis_1e-16_ohm_m2": 34.8}, "structure": {"cell": {"a": 5.545, "c": 10.744}, "sites": [["Fe", "4c", 0, 0, 0], ["Fe", "16l", 0.1679, 0.6679, 0.131], ["B", "8h", 0.3841, 0.8841, 0], ["As", "4a", 0, 0, 0.25]], "relaxed_in": "r²SCAN", "starting_structure": "a guess, made by putting other elements into another crystal's structure, and relaxing or resizing it with learned potentials"}, "ground_state": {"method": "r²SCAN", "program": "dft", "energy_above_hull_meV_per_atom": 52, "magnetic_order": "antiferromagnetic", "kind_of_order_is_decided_in_this_method": false}, "notes_on_the_results": {"notes": ["The plasma frequency is 2.58 eV in the ab plane and 1.71 along c, with a root mean square of 2.32. On their own k-mesh, these sums have 0.44 states per eV and atom at the Fermi level.", "The resistivity times λ is 18.7 × 10⁻¹⁶ Ω m² in the ab plane and 34.8 along c, with a harmonic mean of 22.2.", "The remaining notes are on the crystal's structure and ground state.", "The magnetic order is undecided, since the lowest states are too close to rank with confidence."]}, "run_times": {"this_property": ["r²SCAN single point with band energies, 11 runs (32 atoms, 300 k-points, spin-polarised): from 33 s (bands at 32 k-points) to 2.4 min (bands at 160 k-points) on 16 vCPUs, summing to 17 min.", "BoltzTraP2, band interpolation and Boltzmann transport, 4 runs (32 atoms, 20 bands): from 5 s (32 irreducible k-points) to 8 s (429 irreducible k-points) on 4 vCPUs (AMD EPYC), summing to 23 s.", "Together these used 4.4 vCPU-hours."]}}